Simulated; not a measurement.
{"what": "The passage of one Li atom through monolayer 1H-MoS₂ with two S vacancies, one in each face and as close as they can be.", "series": ["Metals through monolayer 1H-MoS₂ with two S vacancies, one in each face and as close as they can be (the metal changes)", "Li through monolayer 1H-MoS₂ with two S vacancies, one in each face and as close as they can be, under biaxial tension (the strain changes)", "Li through openings in monolayer 1H-MoS₂ (the opening changes)", "Li through sheets with two chalcogen vacancies, one in each face and as close as they can be (the sheet changes)"], "method": "Plane-wave PAW DFT in our DFT code, with a smooth cutoff about 450 eV, Gaussian smearing of 0.01 eV, a dipole correction and a search for lower electronic states at each minimum and top. Structures, and every value that names no other method, are from r²SCAN+rVV10 on Γ alone, at its own lattice constant. The values of HSE06+rVV10, rev-vdW-DF2, RPBE are single points at those structures, and not their own minima or saddles. HSE06's rVV10 has our DFT code's own fitted damping. RPBE has no dispersion. Each value under energies includes the change that r²SCAN+rVV10 gave on a Γ-centred 3×3 k-mesh. The periodic cell is neutral, with one guest, and the sheet free-standing, with no substrate, metal film or field. Energies are static, with no zero-point or thermal terms, and with collinear spin and no spin–orbit coupling.", "search": "The learned potential PET-MAD-S 1.6 proposed the structures: it dropped the atom on up to ten spots of each face (or of one, where they're alike) and put it at 16 random places in the sheet, all within 2.4 Å of the defect's middle, and relaxed 13 ways through, of which 2 had their minima relaxed in DFT. The minima and tops given here were then relaxed in r²SCAN+rVV10, with every atom free and the cell fixed, the tops by a climbing elastic band. The atom was also dropped into the widest channel in r²SCAN+rVV10 itself. The path is the lowest over all those hops, which may be joined through copies by symmetry. Hops that looked far lower than the highest weren't climbed. No path was tried on which the atom stays behind in place of one of the sheet's, so a lower route may exist. The landings and the path were chosen on the coarser k-mesh. In choosing the deepest minimum, one more within 0.15 eV of the lowest was also compared on the finer one.", "lab_check": "The barriers are unchecked, as we found no measured one for a metal's passage through a known opening. Against related measurements, mostly on supported sheets or bulk crystals, r²SCAN+rVV10 missed two of our marks. Taking a top under the free atom's energy plus 0.3 eV as passable, it gave 4 of 5 reported outcomes (3 of them inferred with DFT's help), but not the only one that was blocked, Au at bilayer silica. For K on graphene it gave a binding 46% (0.46 eV) stronger, and a height just over 7% lower, than those on graphite, against marks of 25% and 7%. It met our marks on 6 bond lengths in graphene's holes (1.2% off on average; 4 are EXAFS fits of N-doped carbon powders) and on adatoms' sites and magnetism (5 of 6 right, but not Co's site).", "known_errors": "The search can miss a lower path or minimum. A second one, with other random starts and twice the effort, moved 5 of 58 random cases' barriers by over 0.1 eV: one down by 0.4 eV (53%), and four up by 8 to 14%. Another learned potential led DFT to a barrier over 0.1 eV lower in 2 of 27 (by 4 to 5%), and to such a deeper minimum in 1 of 28 (by 7% of its binding). Cells about twice as large moved 10 barriers by 0.05 eV on average (1.5% of their mean, but 45% of the smallest), and their binding energies by up to 7%, though the cases that depend most on the k-mesh weren't among them. In 4 cases VASP, on the same structures, differed by up to 0.02 eV in the barrier (at most 8%) and up to 0.13 eV in the binding energy (29% of that one).", "definitions": "A minimum counts if the guest has pulled none of the sheet's atoms from its place and lies within 3.2 Å of the defect's axis, or else only where no other was found. A landing is the lowest such one that an atom dropped from that side relaxed into, which can lie within the sheet, or at which the proposed paths stopped at over 2.1 Å from the middle on that side, if the way from there has the same top. A barrier is the path's top over that landing, so it leaves out the energy to get away again afterwards. The binding energy is the free atom's and the empty sheet's, less that of the deepest minimum that counts, which needn't lie on the path. A height is over the sheet's middle plane, as that lies about the atom. The solid metal is bcc Li.", "empty_sheet": {"cell": "Mo27S52", "unstrained_lattice_constant_A": 3.172, "faces_are_alike": true, "widest_straight_channel_radius_to_the_nuclei_A": 1.73, "cell_moment_muB": {"r²SCAN+rVV10": 0.0, "HSE06+rVV10": 0.0, "rev-vdW-DF2": 0.0, "RPBE": 0.0}, "highest_filled_and_lowest_empty_level_from_the_upper_vacuum_eV": {"r²SCAN+rVV10": [-6.07, -4.88], "HSE06+rVV10": [-6.38, -4.7]}, "about": "This is the lowest form that was found from starts near the plain cut. One whose atoms have hopped to other sites could be lower.", "largest_move_as_the_opening_relaxed_A": 0.18}, "free_atom_moment_muB": {"r²SCAN+rVV10": 1.0, "HSE06+rVV10": 1.0, "rev-vdW-DF2": 1.0, "RPBE": 1.0}, "energies": {"barrier_from_above_eV": {"r²SCAN+rVV10": 4.64, "HSE06+rVV10": 4.6, "rev-vdW-DF2": 4.48, "RPBE": 4.55}, "binding_energy_eV": {"r²SCAN+rVV10": 2.67, "HSE06+rVV10": 2.81, "rev-vdW-DF2": 2.46, "RPBE": 2.21}, "top_over_the_free_atom_eV": {"r²SCAN+rVV10": 1.97, "HSE06+rVV10": 1.8, "rev-vdW-DF2": 2.01, "RPBE": 2.34}, "deepest_minimum_over_the_solid_metal_eV": {"r²SCAN+rVV10": -1.05}, "top_over_the_solid_metal_eV": {"r²SCAN+rVV10": 3.59}, "deepest_minimum_over_an_adatom_on_the_perfect_sheet_eV": {"r²SCAN+rVV10": -0.77, "HSE06+rVV10": -0.88, "rev-vdW-DF2": -0.74, "RPBE": -0.8}, "top_over_an_adatom_on_the_perfect_sheet_eV": {"r²SCAN+rVV10": 3.88, "HSE06+rVV10": 3.72, "rev-vdW-DF2": 3.74, "RPBE": 3.75}}, "agreement": {"barrier_from_above": "The 4 functionals span 0.16 eV (3% of r²SCAN+rVV10's value), and agree on the sign.", "binding_energy": "The 4 functionals span 0.60 eV (22% of r²SCAN+rVV10's value), and agree on the sign.", "top_over_the_free_atom": "The 4 functionals span 0.54 eV (27% of r²SCAN+rVV10's value), and agree on the sign."}, "rates": {"about": "log₁₀ of the passages a second of an atom at the upper landing, by Arrhenius's law with an assumed, and not calculated, attempt frequency of 10¹³ per second. It leaves out getting away on the far side, and the atom's leaving by easier ways.", "at_100_C": {"r²SCAN+rVV10": -49.7, "HSE06+rVV10": -49.1, "rev-vdW-DF2": -47.5, "RPBE": -48.5, "spread_in_decades": 2.2}, "at_400_C": {"r²SCAN+rVV10": -21.7, "HSE06+rVV10": -21.4, "rev-vdW-DF2": -20.5, "RPBE": -21.1, "spread_in_decades": 1.2}}, "landing_from_above": {"height_A": 2.54, "nearest_neighbours_A": {"S": [2.55, 2.56], "Mo": [2.97, 2.97]}, "guest_hirshfeld_moment_muB": 0.01, "guest_bader_charge_e": 0.92, "largest_move_of_a_sheet_atom_A": 0.1, "cell_moment_muB": {"r²SCAN+rVV10": 1.0, "HSE06+rVV10": 1.0, "rev-vdW-DF2": 1.0, "RPBE": 1.0}, "highest_filled_and_lowest_empty_level_from_the_upper_vacuum_eV": {"r²SCAN+rVV10": [-4.98, -4.36], "HSE06+rVV10": [-5.39, -4.17]}}, "top_of_the_path": {"height_A": -0.0, "nearest_neighbours_A": {"Mo": [2.16, 2.17, 2.18], "S": [2.33, 2.33, 2.33, 2.33, 2.44, 2.45]}, "guest_hirshfeld_moment_muB": 0.01, "guest_bader_charge_e": 0.8, "largest_move_of_a_sheet_atom_A": 0.33, "cell_moment_muB": {"r²SCAN+rVV10": 1.0, "HSE06+rVV10": 1.0, "rev-vdW-DF2": 1.0, "RPBE": 1.0}, "highest_filled_and_lowest_empty_level_from_the_upper_vacuum_eV": {"r²SCAN+rVV10": [-5.51, -5.23], "HSE06+rVV10": [-5.78, -5.03]}, "energy_of_bending_the_sheet_alone_eV": 2.23}, "path": {"about": "From above to below, in r²SCAN+rVV10, without the finer mesh. Energies count from the landing from above, and the images' include the smearing's entropy.", "steps": [{"minimum_eV": 0.0, "height_A": 2.54, "nearest_neighbours_A": {"S": [2.55, 2.56], "Mo": [2.97, 2.97]}}, {"hop": "not climbed, as it looked far lower than the highest"}, {"minimum_eV": 0.15, "height_A": 3.11, "nearest_neighbours_A": {"S": [2.4, 2.4, 2.44]}}, {"hop": "climbed", "top_eV": 4.65, "images_height_A": [3.11, 2.42, 1.65, 0.75, -0.0, -0.76, -1.48, -2.43, -3.11], "images_eV": [0.15, 0.64, 2.07, 4.17, 4.65, 4.15, 2.48, 0.63, 0.15], "images_cell_moment_muB": [1.0, 1.0, 1.0, 1.0, 1.0, 1.0, 1.0, 1.0, 1.0]}, {"minimum_eV": 0.15, "height_A": -3.11, "nearest_neighbours_A": {"S": [2.4, 2.4, 2.44]}}, {"hop": "not climbed, as it looked far lower than the highest"}, {"minimum_eV": 0.0, "height_A": -2.54, "nearest_neighbours_A": {"S": [2.55, 2.56], "Mo": [2.97, 2.97]}}], "crosses_this_far_from_the_axis_A": 3.5, "higher_paths_tops_eV": [4.98]}, "structures": {"about": "Cartesian positions in Å, from r²SCAN+rVV10, of the guest and of 24 of the sheet's atoms about its way.", "cell": [[14.276, 8.242, 0.0], [-14.276, 8.242, 0.0], [0.0, 0.0, 17.0]], "empty": ["Mo 1.43 0.82 0.00", "S 3.05 0.02 1.55", "S 3.05 0.02 -1.55", "S -4.75 2.74 1.55", "S -4.75 2.74 -1.55", "Mo -1.43 0.82 0.00", "Mo -3.15 3.62 0.00", "S -1.54 2.63 1.55", "S -1.54 2.63 -1.55", "Mo 0.00 3.60 0.00", "S 1.54 2.63 1.55", "S 1.54 2.63 -1.55", "S 0.00 5.46 1.55", "Mo -3.12 -1.80 0.00", "S -1.51 -2.65 1.55", "S -1.51 -2.65 -1.55", "Mo 0.00 -1.65 0.00", "S 1.51 -2.65 1.55", "S 1.51 -2.65 -1.55", "S -4.73 -2.73 1.55", "S -4.73 -2.73 -1.55", "Mo -4.71 0.92 0.00", "S -3.05 0.02 1.55", "S -3.05 0.02 -1.55"], "landing_from_above": ["Li -0.73 -0.42 2.53", "Mo 1.39 0.80 0.01", "S 3.04 0.00 1.56", "S 3.03 0.01 -1.55", "S -4.75 2.75 1.55", "S -4.75 2.74 -1.55", "Mo -1.43 0.91 -0.03", "Mo -3.16 3.64 -0.01", "S -1.55 2.68 1.55", "S -1.55 2.70 -1.58", "Mo -0.01 3.63 0.00", "S 1.52 2.63 1.56", "S 1.52 2.63 -1.55", "S 0.00 5.48 1.55", "Mo -3.12 -1.80 -0.01", "S -1.50 -2.65 1.54", "S -1.51 -2.67 -1.55", "Mo 0.08 -1.69 -0.03", "S 1.54 -2.68 1.55", "S 1.56 -2.69 -1.58", "S -4.72 -2.73 1.55", "S -4.73 -2.73 -1.55", "Mo -4.71 0.93 0.00", "S -3.04 0.03 1.54", "S -3.06 0.02 -1.55"], "top_of_the_path": ["Li -3.03 1.73 0.00", "Mo 1.48 0.88 0.00", "S 3.07 0.01 1.56", "S 3.07 0.01 -1.56", "S -4.70 2.71 1.49", "S -4.70 2.71 -1.49", "Mo -1.14 0.65 0.00", "Mo -3.09 3.91 0.00", "S -1.50 2.64 1.52", "S -1.50 2.64 -1.52", "Mo 0.05 3.63 0.00", "S 1.58 2.67 1.57", "S 1.58 2.67 -1.57", "S 0.00 5.49 1.55", "Mo -3.14 -1.87 0.00", "S -1.53 -2.70 1.56", "S -1.53 -2.70 -1.56", "Mo -0.02 -1.72 0.00", "S 1.53 -2.67 1.56", "S 1.53 -2.67 -1.56", "S -4.75 -2.75 1.55", "S -4.75 -2.75 -1.55", "Mo -4.95 0.73 0.00", "S -3.01 -0.03 1.53", "S -3.01 -0.03 -1.53"]}, "notes_on_the_results": {"doubts": ["The path crosses the sheet about 3.5 Å from the defect's middle, and so beside the opening."]}, "run_times": ["relaxation with r²SCAN+rVV10 in our DFT code (3 atoms): 6 s on 8 vCPUs (AMD EPYC).", "starting structures, relaxed by the learned potential PET-MAD-S 1.6 (79 atoms): 47 s on 4 vCPUs (AMD EPYC).", "r²SCAN+rVV10 relaxations in our DFT code, with searches for lower electronic states, 22 runs (79 to 80 atoms): 88 to 234 s each on 16 vCPUs (AMD EPYC).", "a search for resting places and paths, by the learned potential PET-MAD-S 1.6 (80 atoms): 1,686 s on 8 vCPUs (Intel Xeon).", "r²SCAN+rVV10 climbing elastic band in our DFT code, with a search for lower electronic states at its top, 3 runs (80 atoms): 1,668 to 4,069 s each on 16 vCPUs (AMD EPYC).", "single points in our DFT code, with searches for lower electronic states, by r²SCAN+rVV10, rev-vdW-DF2, RPBE, 5 runs (1 to 80 atoms): 48 to 773 s each on 16 vCPUs (AMD EPYC).", "HSE06+rVV10 single point in our DFT code, started from r²SCAN+rVV10's, with searches for lower electronic states, 3 runs (1 to 80 atoms): 12 to 71 s each on one H200.", "single points in our DFT code, with searches for lower electronic states, by r²SCAN+rVV10 (79 atoms): 181 s on 16 vCPUs (AMD EPYC).", "HSE06+rVV10 single point in our DFT code, started from r²SCAN+rVV10's, with searches for lower electronic states (79 atoms): 34 s on one H100.", "r²SCAN+rVV10 relaxation of the solid metal in our DFT code (1 atoms): 15 s on 8 vCPUs (AMD EPYC)."]}